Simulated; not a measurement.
{"formula": "Rb2AsF5", "space_group": "Cmcm", "property": "refractive index and optical absorption", "method": {"name": "r²SCAN by independent particles, moved to HSE06's gap, without excitons, local fields, phonons or spin–orbit coupling", "program": "dft", "known_error": "In our tests on 54 crystals with direct gaps over 1.2 eV, it missed the refractive index measured below the gap by 3% on average, while Abbe numbers were about a quarter too high, and absorption near the edge was often only half the measured."}, "notes": ["The onsets rest on HSE06's gap, which is too narrow in such halides, and leave out excitons, which lower a real edge and so take back part of that error. In our tests on five, that gap lay from 1.5 eV under the measured edge of absorption to 0.3 above it.", "Coordinates of k are in the reciprocal axes of the conventional cell.", "The remaining notes are on the crystal's structure and ground state.", "The gap of a halide in r²SCAN is typically 25 to 35% too narrow, by our tests."], "values": {"refractive_index_at_long_wavelengths": 1.54, "electronic_permittivity": 2.37, "refractive_index_at_589_nm": 1.55, "refractive_index_at_589_nm_by_polarisation": {"along a": 1.58, "along b": 1.51, "along c": 1.57}, "birefringence_at_long_wavelengths": 0.068, "birefringence_at_589_nm": 0.072, "abbe_number": 55, "onset_of_direct_absorption_at_1_per_μm_eV": 6.74, "onset_above_band_gap_eV": 0.11, "onset_of_direct_absorption_at_10_per_μm_eV": 6.82, "direct_absorption_at_589_nm_per_μm": 0, "efficiency_of_an_ideal_solar_cell_0.5_μm_thick_by_direct_absorption_percent": 0.0}, "structure": {"cell": {"a": 6.168, "b": 13.564, "c": 6.722}, "sites": [["Rb", "4c", 0, 0.0479, 0.25], ["Rb", "4c", 0, 0.7387, 0.25], ["As", "4c", 0, 0.4024, 0.25], ["F", "4c", 0, 0.2705, 0.25], ["F", "16h", 0.2273, 0.3839, 0.0477]], "relaxed_in": "r²SCAN", "starting_structure": "a calculated one, made by putting other elements into a structure from the Materials Project or the Crystallography Open Database and relaxing it with the learned potential PET-OMat"}, "ground_state": {"method": "r²SCAN", "program": "dft", "energy_above_hull_meV_per_atom": 0, "magnetic_order": "none"}, "notes_on_the_results": {"notes": ["Every transition is moved up by 0.96 eV, which makes the least direct gap 6.74 eV, as in HSE06. The band gap in HSE06 is 6.63 eV, and without phonons nothing is absorbed between the two.", "The transition across r²SCAN's least direct gap, at a point near k = (0, 1, 0.28), is weak: its Kane energy 2|p|²/m is 0.79 eV, as a mean over polarisations (0.00 along a, 2.4 along b and 0.00 along c). The first transition at that point whose mean Kane energy is 1 eV or more lies 1.12 eV higher. But absorption is strong just above that gap, so the transition across the least direct gap doesn't describe the edge.", "Some polarisation reaches 1 per μm at 6.74 eV, and at 6.97 eV all of them do, a spread of 0.22 eV. By axis, it is first reached at 6.97 eV along a, 6.74 eV along b and 6.75 eV along c.", "Up to 14 eV, the mean ε₂, smoothed by 0.1 eV, has 6 peaks, of which the lowest in energy and the most prominent are 2.1 at 7.1 eV, 3.8 at 8.1 eV, 2.2 at 11.2 eV and 2.7 at 12.1 eV."]}, "run_times": {"this_property": ["HSE06 single point with band energies (16 atoms, 3×3×3 k-mesh, bands at 7 k-points): 16 s on 16 vCPUs (Intel Xeon).", "r²SCAN single point with independent-particle optics (16 atoms, 72 k-points, 36-point k-mesh for the optics, 129 bands, k·p interpolation between the k-points): 56 s on 4 vCPUs (Intel Xeon).", "r²SCAN single point with independent-particle optics (16 atoms, 72 k-points, 1 k-point for the optics, 38 empty bands): 25 s on 4 vCPUs (Intel Xeon).", "Together these used 9.7 vCPU-minutes."]}}